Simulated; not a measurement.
{"formula": "Sc4Fe7Ge6", "space_group": "Im-3m", "property": "electric field gradients and quadrupole couplings", "method": {"name": "r²SCAN", "program": "dft", "known_error": "In our tests on 74 crystals, none a known magnet or with a U, 83 quadrupole couplings lay typically 10% from the measured ones, but small ones can be far off, and in four salts with nearly degenerate d orbitals Fe's Mössbauer splittings were mostly 1.6 to 3 times too large."}, "notes": ["The gradients are for atoms at rest. Vzz is the tensor's principal value of largest size. A coupling is the size of eQVzz/h, for the isotope's tabulated quadrupole moment Q (Stone, IAEA, INDC(NDS)-0833, 2021). A site's number counts its element's sites in the structure's order.", "The gradients are those of the magnetic state, whose order, uneven filling of the orbitals or slight distortion can give a site a gradient or an asymmetry that the structure's symmetry forbids. Where it makes a site's atoms differ, the largest is given. An NQR line leaves out the hyperfine field of that order, which would split it.", "The remaining notes are on the crystal's structure and ground state.", "r²SCAN puts the magnetic metals Cr, Fe and Co too low in energy beside many of their compounds, so one that has been made can seem unstable, most of all where that element is among its competing phases.", "r²SCAN can give a metal moments that are too large, or that the real one lacks, and can choose the wrong order."], "structure": {"cell": {"a": 7.95}, "sites": [["Sc", "8c", 0.25, 0.25, 0.25], ["Fe", "2a", 0, 0, 0], ["Fe", "12d", 0.25, 0, 0.5], ["Ge", "12e", 0.3175, 0, 0]], "relaxed_in": "r²SCAN", "starting_structure": "a guess, made by putting other elements into another crystal's structure, and relaxing or resizing it with learned potentials"}, "values": {"sites": {"Sc": {"Vzz_1e21_V_per_m2": 4.79, "asymmetry": 0.0, "Vzz_axis": "along ⟨111⟩", "isotope": "45Sc", "quadrupole_coupling_size_MHz": 25.5, "highest_NQR_line_MHz": 5.46}, "Fe1": {"Vzz_1e21_V_per_m2": 0.0}, "Fe2": {"Vzz_1e21_V_per_m2": -0.86, "asymmetry": 0.0}, "Ge": {"Vzz_1e21_V_per_m2": 4.72, "asymmetry": 0.0, "isotope": "73Ge", "quadrupole_coupling_size_MHz": 22.4, "highest_NQR_line_MHz": 3.73}}}, "ground_state": {"method": "r²SCAN", "program": "dft", "energy_above_hull_meV_per_atom": 110, "magnetic_order": "ferrimagnetic"}, "notes_on_the_results": {"notes": ["Among the atoms of Sc, Vzz lies along 4 different directions.", "At Fe2 and Ge, a coarser mesh of k-points may change the gradient by up to a quarter, or by 0.04 × 10²¹ V/m² where it is small."]}, "run_times": {"this_property": ["r²SCAN single point with electric field gradients, 2 runs (17 atoms, spin-polarised): 13 s (7×7×7 k-mesh) and 26 s (10×10×10 k-mesh) on 16 vCPUs (AMD EPYC)."]}}